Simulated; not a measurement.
{"material": "amorphous Si₀.₈Ga₀.₂O₁.₉ on monolayer WS₂", "family": "amorphous insulators on monolayer channels", "design": {"channel": "WS2", "host": "Si", "guest": "Ga", "share": 0.2, "nitrogen": 0}, "what": "one cell of amorphous Si₀.₈Ga₀.₂O₁.₉", "formula": "Ga8O76Si32", "method": "Quenched from the melt with the learned potential PET-MAD, which also gave the vibrations, and relaxed with its cell in r²SCAN (our DFT code). The gap with vibrations is from one snapshot, so its difference from the gap at rest is noisy. A gap is at Γ. It passes over one filled level for every 20 anions, and up to as many empty ones that are spread over fewer than ten atoms. The optical permittivity is from r²SCAN in VASP.", "check_against_measurements": {"summary": "This method failed its check, against 20 barriers for holes by photoemission on MoS₂ and WS₂ of one or more layers. A change of insulator was 1.31 eV off (root mean square), where 0.5 was allowed and predicting no change gives 1.28. The values were 1.0 eV off, and the worst, one each of TiO₂ and ZnO, 2.5 eV. Three changes of channel on silica were 0.95 eV off, against 0.57. Six conduction edges by internal photoemission were from 0.4 eV too low to 1.4 eV too high. These figures are from before hydrogen was tethered to the anions in the melt. The channel's gap, which the barrier for electrons subtracts, is unchecked, as are the density, the permittivity and the bonds.", "properties": {}}, "caveats": ["By our own rule, a cell is partly crystallised if its cations' strongest Bragg peak is over half a perfect crystal's. Glassy ones have 0.15 to 0.4 of it, and some lie between.", "The hybrid's gaps of these glasses can miss those of real films by about 2 eV either way. Silica's is 9.9 eV against a measured 8.9 (Afanas'ev and Stesmans, 2000)."], "quench_ps": 13.8, "partly_crystallised": false, "density_g_cm3": 2.458, "optical_permittivity_zz": 2.197, "gap_ev": {"r2scan": 4.584, "hse06": 5.797, "dielectric_dependent_pbe0": 8.763, "dielectric_dependent_pbe0_with_vibrations": 8.336}, "cations": {"Ga": {"anions_around": 3.75, "median_bond_angstrom": 1.816}, "Si": {"anions_around": 4.0, "median_bond_angstrom": 1.619}}, "largest_force_left_ev_angstrom": 0.023, "structure_from_learned_potential": {"lattice_angstrom": [[12.221, 0.0, 0.0], [0.0, 12.221, 0.0], [0.0, 0.0, 12.221]], "sites_fractional": [["O", 0.719, 0.6793, 0.9332], ["O", 0.0761, 0.722, 0.027], ["O", 0.714, 0.941, 0.5665], ["O", 0.5171, 0.2623, 0.3415], ["Si", 0.1486, 0.9006, 0.8402], ["Si", 0.0273, 0.8155, 0.5227], ["Ga", 0.9484, 0.4674, 0.0737], ["Si", 0.3159, 0.7399, 0.4097], ["O", 0.4866, 0.1307, 0.1759], ["O", 0.0628, 0.4023, 0.0127], ["O", 0.2629, 0.1829, 0.8395], ["Si", 0.8135, 0.8817, 0.0705], ["O", 0.5675, 0.7765, 0.6335], ["O", 0.2634, 0.4722, 0.0161], ["Ga", 0.1027, 0.5938, 0.4812], ["Si", 0.067, 0.8516, 0.0591], ["Ga", 0.2622, 0.7978, 0.6079], ["O", 0.3603, 0.3214, 0.1535], ["O", 0.0078, 0.6884, 0.55], ["Si", 0.7417, 0.6295, 0.4561], ["O", 0.0519, 0.8286, 0.391], ["Si", 0.9324, 0.5236, 0.3318], ["O", 0.7521, 0.7421, 0.524], ["Si", 0.6615, 0.2955, 0.615], ["O", 0.3632, 0.7725, 0.9794], ["O", 0.4158, 0.6708, 0.3579], ["Si", 0.29, 0.0632, 0.3499], ["O", 0.4734, 0.4831, 0.0723], ["O", 0.633, 0.3421, 0.1296], ["O", 0.866, 0.0893, 0.4837], ["O", 0.941, 0.8846, 0.0378], ["O", 0.908, 0.4765, 0.21], ["O", 0.7384, 0.9094, 0.9664], ["Si", 0.9825, 0.3956, 0.5358], ["O", 0.575, 0.3442, 0.5309], ["O", 0.7403, 0.5368, 0.5514], ["O", 0.336, 0.1392, 0.0352], ["O", 0.0585, 0.9772, 0.7858], ["O", 0.7173, 0.1435, 0.2679], ["Si", 0.1434, 0.8681, 0.3064], ["Si", 0.7278, 0.0122, 0.2653], ["Si", 0.8223, 0.9648, 0.4898], ["O", 0.6038, 0.9624, 0.2567], ["Si", 0.4911, 0.671, 0.662], ["O", 0.3548, 0.8331, 0.4961], ["O", 0.1198, 0.771, 0.8196], ["O", 0.4776, 0.4682, 0.3847], ["O", 0.778, 0.7591, 0.1197], ["Si", 0.4932, 0.2142, 0.7337], ["O", 0.1442, 0.9186, 0.9731], ["Si", 0.3202, 0.2146, 0.5594], ["Si", 0.7904, 0.4884, 0.6621], ["Si", 0.3664, 0.1961, 0.9189], ["O", 0.47, 0.601, 0.5531], ["O", 0.4771, 0.3453, 0.7457], ["O", 0.1831, 0.9884, 0.3438], ["O", 0.5343, 0.5935, 0.7589], ["O", 0.9845, 0.2619, 0.5457], ["Si", 0.4778, 0.8232, 0.0218], ["Ga", 0.3747, 0.8126, 0.8364], ["O", 0.0518, 0.5775, 0.3409], ["Si", 0.3713, 0.404, 0.0486], ["O", 0.8759, 0.131, 0.6898], ["Si", 0.1579, 0.4532, 0.9356], ["O", 0.1305, 0.8608, 0.5957], ["O", 0.366, 0.3173, 0.4895], ["O", 0.4707, 0.1504, 0.8494], ["O", 0.7958, 0.9767, 0.1584], ["Si", 0.8273, 0.6061, 0.8851], ["O", 0.9203, 0.4246, 0.4214], ["O", 0.623, 0.6271, 0.3971], ["O", 0.5667, 0.7412, 0.0738], ["Si", 0.1855, 0.2653, 0.7694], ["Si", 0.4834, 0.3463, 0.4348], ["O", 0.8542, 0.5124, 0.9714], ["O", 0.9204, 0.8921, 0.5412], ["Ga", 0.9998, 0.1029, 0.7566], ["O", 0.4586, 0.9249, 0.1047], ["O", 0.0995, 0.8747, 0.1828], ["O", 0.2369, 0.6678, 0.4958], ["O", 0.3726, 0.73, 0.707], ["Si", 0.4989, 0.5916, 0.4229], ["Ga", 0.6108, 0.2378, 0.2313], ["Si", 0.6841, 0.6809, 0.0686], ["Ga", 0.5666, 0.4517, 0.7973], ["Si", 0.0606, 0.6847, 0.8998], ["Si", 0.6036, 0.4504, 0.0602], ["O", 0.5256, 0.8504, 0.8918], ["O", 0.2917, 0.1196, 0.4698], ["O", 0.2222, 0.2545, 0.641], ["O", 0.7887, 0.5686, 0.7656], ["Si", 0.4863, 0.9967, 0.2136], ["O", 0.7711, 0.2646, 0.5529], ["O", 0.0612, 0.2291, 0.7861], ["Si", 0.3622, 0.1898, 0.1558], ["O", 0.3966, 0.322, 0.9478], ["O", 0.2721, 0.9092, 0.7876], ["O", 0.6182, 0.1964, 0.6908], ["O", 0.931, 0.6858, 0.8715], ["O", 0.3969, 0.9908, 0.3109], ["Ga", 0.6773, 0.826, 0.8644], ["O", 0.1161, 0.5677, 0.8846], ["O", 0.8342, 0.6103, 0.3653], ["O", 0.2464, 0.7844, 0.3069], ["O", 0.1946, 0.3838, 0.8287], ["Si", 0.8773, 0.187, 0.5699], ["O", 0.4143, 0.1655, 0.6393], ["O", 0.7859, 0.946, 0.3641], ["Si", 0.6941, 0.8186, 0.6156], ["O", 0.7443, 0.8133, 0.7374], ["O", 0.6711, 0.5574, 0.1094], ["O", 0.6272, 0.4398, 0.9306], ["O", 0.9069, 0.4348, 0.6415], ["O", 0.6931, 0.399, 0.7005], ["O", 0.0975, 0.4576, 0.5429], ["O", 0.281, 0.1538, 0.2518]]}, "structure_after_r2scan": {"lattice_angstrom": [[12.288, 0.117, 0.107], [0.117, 12.211, 0.083], [0.107, 0.083, 12.034]], "sites_fractional": [["O", 0.7194, 0.6776, 0.932], ["O", 0.0747, 0.7259, 0.0303], ["O", 0.7115, 0.9422, 0.5675], ["O", 0.518, 0.2592, 0.345], ["Si", 0.1481, 0.907, 0.8393], ["Si", 0.026, 0.81, 0.5265], ["Ga", 0.9519, 0.4649, 0.0686], ["Si", 0.314, 0.7371, 0.4006], ["O", 0.4867, 0.13, 0.1793], ["O", 0.0682, 0.4004, 0.0091], ["O", 0.2654, 0.1881, 0.8454], ["Si", 0.8087, 0.879, 0.0676], ["O", 0.5623, 0.78, 0.6315], ["O", 0.2646, 0.4751, 0.018], ["Ga", 0.1039, 0.5889, 0.4785], ["Si", 0.0614, 0.8559, 0.06], ["Ga", 0.26, 0.7889, 0.6027], ["O", 0.3602, 0.3232, 0.1604], ["O", 0.0088, 0.682, 0.5523], ["Si", 0.7399, 0.6292, 0.45], ["O", 0.0518, 0.8267, 0.3932], ["Si", 0.935, 0.5247, 0.3286], ["O", 0.7441, 0.7434, 0.5149], ["Si", 0.6636, 0.2969, 0.6144], ["O", 0.362, 0.7756, 0.9831], ["O", 0.4167, 0.6705, 0.3479], ["Si", 0.2895, 0.0594, 0.3562], ["O", 0.4725, 0.4846, 0.0756], ["O", 0.6317, 0.3397, 0.129], ["O", 0.8681, 0.0854, 0.4881], ["O", 0.9357, 0.8841, 0.0336], ["O", 0.9123, 0.4772, 0.2066], ["O", 0.733, 0.9069, 0.9634], ["Si", 0.9848, 0.3915, 0.5339], ["O", 0.5764, 0.3477, 0.531], ["O", 0.7425, 0.5372, 0.5485], ["O", 0.3348, 0.1419, 0.0419], ["O", 0.0634, 0.9878, 0.7799], ["O", 0.7168, 0.1405, 0.2699], ["Si", 0.141, 0.8699, 0.3062], ["Si", 0.7268, 0.0093, 0.2671], ["Si", 0.8229, 0.9623, 0.4928], ["O", 0.6035, 0.9607, 0.2631], ["Si", 0.4891, 0.6729, 0.6594], ["O", 0.3492, 0.8297, 0.4878], ["O", 0.1175, 0.7782, 0.8204], ["O", 0.4758, 0.4677, 0.3827], ["O", 0.775, 0.7563, 0.1195], ["Si", 0.4965, 0.2142, 0.7361], ["O", 0.1384, 0.9245, 0.9737], ["Si", 0.3234, 0.2114, 0.5631], ["Si", 0.7919, 0.4874, 0.6605], ["Si", 0.3683, 0.1987, 0.9239], ["O", 0.4702, 0.6052, 0.5485], ["O", 0.4789, 0.3455, 0.7465], ["O", 0.1829, 0.9867, 0.3489], ["O", 0.5336, 0.594, 0.7567], ["O", 0.9862, 0.2574, 0.5424], ["Si", 0.4766, 0.8232, 0.0223], ["Ga", 0.3728, 0.8148, 0.8365], ["O", 0.0529, 0.5776, 0.3371], ["Si", 0.372, 0.4064, 0.0533], ["O", 0.8774, 0.1383, 0.6958], ["Si", 0.163, 0.4575, 0.9347], ["O", 0.1286, 0.8529, 0.5982], ["O", 0.3678, 0.3151, 0.4921], ["O", 0.4734, 0.1507, 0.8547], ["O", 0.7901, 0.9743, 0.1553], ["Si", 0.8295, 0.6069, 0.8825], ["O", 0.9229, 0.4247, 0.4196], ["O", 0.6235, 0.6223, 0.3892], ["O", 0.5654, 0.7394, 0.0738], ["Si", 0.1884, 0.2703, 0.7728], ["Si", 0.484, 0.3462, 0.4362], ["O", 0.8562, 0.5099, 0.9681], ["O", 0.9175, 0.8856, 0.5467], ["Ga", 0.003, 0.1158, 0.7602], ["O", 0.462, 0.9258, 0.1057], ["O", 0.0902, 0.8836, 0.1847], ["O", 0.2372, 0.6625, 0.489], ["O", 0.3693, 0.7298, 0.7061], ["Si", 0.499, 0.5913, 0.4165], ["Ga", 0.6102, 0.2346, 0.2316], ["Si", 0.6831, 0.6785, 0.069], ["Ga", 0.5657, 0.4518, 0.7965], ["Si", 0.06, 0.69, 0.9016], ["Si", 0.6024, 0.4508, 0.0614], ["O", 0.5231, 0.8498, 0.8891], ["O", 0.2941, 0.1141, 0.4776], ["O", 0.2232, 0.2529, 0.6429], ["O", 0.7927, 0.5698, 0.7622], ["Si", 0.4875, 0.9952, 0.2163], ["O", 0.7729, 0.2653, 0.5492], ["O", 0.0637, 0.2393, 0.7938], ["Si", 0.3624, 0.1914, 0.1627], ["O", 0.3995, 0.3236, 0.9523], ["O", 0.2723, 0.9143, 0.7898], ["O", 0.6214, 0.1964, 0.6913], ["O", 0.9315, 0.6874, 0.8726], ["O", 0.3959, 0.9869, 0.3136], ["Ga", 0.6739, 0.8243, 0.8617], ["O", 0.1186, 0.5733, 0.886], ["O", 0.8357, 0.6121, 0.36], ["O", 0.2435, 0.7841, 0.298], ["O", 0.202, 0.3908, 0.8251], ["Si", 0.8783, 0.1862, 0.5699], ["O", 0.4183, 0.1641, 0.6435], ["O", 0.79, 0.9445, 0.365], ["Si", 0.6891, 0.8177, 0.6118], ["O", 0.7409, 0.8046, 0.7332], ["O", 0.6701, 0.5548, 0.1117], ["O", 0.6273, 0.4425, 0.9299], ["O", 0.9073, 0.4293, 0.6411], ["O", 0.6946, 0.3993, 0.7003], ["O", 0.0991, 0.451, 0.5405], ["O", 0.2814, 0.155, 0.2607]]}, "run_times": ["r²SCAN and HSE06 on the channel in our DFT code, 2 runs (3 to 12 atoms): 22 to 28 s each on 16 vCPUs (AMD EPYC, Intel Xeon).", "melt, quench and vibrations of the glass with PET-MAD, 6 runs (116 atoms): 928 to 2,333 s each on 4 vCPUs (AMD EPYC, Intel Xeon).", "r²SCAN relaxation of the glass in our DFT code, 6 runs (116 atoms): 116 to 770 s each on 16 vCPUs (AMD EPYC, Intel Xeon).", "levels of the glass in our DFT code, once with HSE06 and twice with dielectric-dependent PBE0, 6 runs (116 atoms): 387 to 1,150 s each on 16 vCPUs (AMD EPYC, Intel Xeon).", "melt and quench of the film with PET-MAD, 16 runs (128 atoms): 1,965 to 2,548 s each on 4 vCPUs (AMD EPYC).", "relaxation of the sheet on the film with PET-MAD and D3, 16 runs (164 atoms): 379 to 715 s each on 4 vCPUs (AMD EPYC).", "r²SCAN+rVV10 relaxation of the stack in our DFT code, 16 runs (164 atoms): 47 to 336 s each on 16 vCPUs (AMD EPYC, Intel Xeon)."]}